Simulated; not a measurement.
{"material": "Im-3m Ta(110) on P6₃/mcm Y₅Ge₃(0001)", "family": "joints between two conductors", "design": {"substrate": "Y5Ge3", "film": "Ta", "fit": 1}, "method": "One abrupt interface between two stoichiometric slabs in vacuum, at 0 K, with the film strained to the substrate. Indices are on the axes of each space group's standard setting. Each crystal was relaxed beforehand in r²SCAN+rVV10 in VASP. The learned potential PET-MAD ranked its faces and endings, and with D3 chose the arrangement, and but for magnetic metals and some other magnets set the film's thinning and inner displacements and each slab's far face, which DFT holds as they are. r²SCAN+rVV10 in our DFT code (PAW, 480 eV, dipole correction) relaxed up to 6 Å on each side of the interface, and the same atoms of each slab alone, for up to three pairs of endings. The values are those of the pair with the highest work of separation less the cost of its two cuts, which is the potential's less what the bare slabs gain in DFT.", "check_against_measurements": {"summary": "The works were compared with published values for 30 pairs. The 6 pairs of solid elements, whose values rest on estimated surface energies, were 0.27 J/m² off (root mean square), but the 24 of a metal on a carbide, nitride or boride, mostly measured as liquid drops and then raised by 28% (the median by which the solid metals' calculated surface energies exceed their liquids' measured surface tensions), were 1.3 J/m² too high on average, and their differences hardly beat predicting none (1.15 against 1.26 J/m²). The work functions of 41 faces, nearly all of elements, were 0.31 eV off, and 0.11 eV too low on average. Works between other compounds, and the distance, are unchecked. About a fifth of the library was added after this comparison: most of its magnets, ordered alloys and semimetals, every crystal of over 24 atoms, and those with Pr, Nd or a noble gas.", "properties": {"work of separation": {"bar": "missed, with an error in a change of 1.18 J/m², against a bar of 0.45 and 1.44 for predicting no change", "least_change_taken_as_resolved": "1.45 J/m²"}, "contact potential": {"bar": "missed, with an error in a change of 0.41 eV, against a bar of 0.30 and 0.82 for predicting no change", "least_change_taken_as_resolved": "0.45 eV"}}}, "warnings": ["Nothing tests how far the two crystals would react in time, or whether this interface could be grown. Other faces, endings or oxygen contents can give very different values."], "substrate": {"formula": "Y5Ge3", "space_group": "P6_3/mcm", "lattice_lengths_A": [8.473, 8.473, 6.415], "face": "(0001)", "cells_in_the_ending": 1, "outer_planes_before_relaxing": "Y₃Ge₃, Y₂ at 1.6 Å", "on_the_relaxed_bare_face": "each element's outermost atom lies at a depth of 0.0 Å for Y and 0.1 Å for Ge", "bare_work_function_eV": 3.7}, "film": {"formula": "Ta", "space_group": "Im-3m", "lattice_lengths_A": [3.294, 3.294, 3.294], "face": "(110)", "cells_in_the_ending": 1, "outer_planes_before_relaxing": "Ta, Ta at 2.3 Å", "note": "The lattice lengths are the unstrained crystal's, and the bare levels the strained film's.", "bare_work_function_eV": 4.93}, "fit": "16 cells of Ta(110) on 2 of Y₅Ge₃(0001), with [1-1-5] along [11-20], in 124.4 Å² and 144 atoms; the film is strained by +3.4% and −2.1% in the plane and −0.6% along its normal", "values": {"work_of_separation_J_per_m2": 2.94, "shortest_distance_across_A": 2.57, "contact_potential_eV": 1.24}, "standard_errors": {}, "definitions": {"work_of_separation_J_per_m2": "The energy to part the interface into two relaxed slabs, with the film still strained.", "shortest_distance_across_A": "The shortest distance between an atom of the substrate and one of the film.", "contact_potential_eV": "The film's work function less the substrate's, on the bare faces that join."}, "search": ["the learned potential PET-MAD, with D3's dispersion, relaxed 32 placings of 3 pairs of endings, and has a work of separation of 3.10 J/m² for this one", "Y₅Ge₃ ends, before relaxing and in one cell of its face, in Y₃Ge₃, Y₂ at 1.6 Å"], "other_endings": ["in the same DFT with Y₅Ge₃ ending in Y, Y₃Ge₃ at 1.6 Å (the cut goes through a plane of Y₂, and leaves it partly filled, with Y), which ranks 0.53 J/m² behind: contact potential +2.51 eV and work of separation 2.45 J/m², with a bare work function of 2.42 eV for Y₅Ge₃ and Ta–Ge nearest across (its joined cell's furthest atom, of Y, moved 1.68 Å; less sure, for a rearranged joined cell)", "in the same DFT with Y₅Ge₃ ending in Y₂, Y₃Ge₃ at 1.6 Å, which ranks 0.62 J/m² behind: contact potential +2.50 eV and work of separation 2.31 J/m², with a bare work function of 2.43 eV for Y₅Ge₃ and Ta–Y nearest across (its joined cell's furthest atom, of Ge, moved 1.11 Å)"], "bonding": "shortest distance across 2.57 Å (Ta–Ge, the film's atom first); contacts within 1.17 times their covalent radii and 0.7 Å of both atoms' shortest: Ta–Ge 16.9 per nm² at 2.57–3.29 Å, Ta–Y 13.7 per nm² at 2.87–3.50 Å", "structure": {"cell_A": [[8.473, 0.0, 0.0], [0.0, 14.676, 0.0], [0.0, 0.0, 35.84]], "symbols": "Y Y Y Y Y Ge Ge Ge Y Y Y Y Y Ge Ge Ge Y Y Y Y Y Ge Ge Ge Y Y Y Y Y Ge Ge Ge Y Y Y Y Y Ge Ge Ge Y Y Y Y Y Ge Ge Ge Y Y Y Y Y Ge Ge Ge Y Y Y Y Y Ge Ge Ge Ta Ta Ta Ta Ta Ta Ta Ta Ta Ta Ta Ta Ta Ta Ta Ta Ta Ta Ta Ta Ta Ta Ta Ta Ta Ta Ta Ta Ta Ta Ta Ta Ta Ta Ta Ta Ta Ta Ta Ta Ta Ta Ta Ta Ta Ta Ta Ta Ta Ta Ta Ta Ta Ta Ta Ta Ta Ta Ta Ta Ta Ta Ta Ta Ta Ta Ta Ta Ta Ta Ta Ta Ta Ta Ta Ta Ta Ta Ta Ta", "substrate_atoms": 64, "positions_from_the_learned_potential_A": [[4.24, 2.45, 6.66], [8.47, 4.89, 6.66], [5.27, 5.56, 8.37], [6.42, 0.0, 8.36], [1.03, 1.78, 8.36], [6.75, 2.98, 8.03], [3.45, 14.67, 8.02], [2.51, 4.35, 8.03], [0.0, 4.89, 9.83], [4.24, 2.44, 9.83], [7.45, 1.78, 11.55], [6.29, 7.34, 11.55], [3.21, 5.56, 11.55], [5.91, 4.45, 11.43], [0.9, 7.34, 11.43], [1.67, 2.89, 11.43], [4.24, 2.45, 13.07], [8.47, 4.89, 13.07], [5.28, 5.53, 14.57], [6.41, 0.0, 14.63], [1.08, 1.82, 14.58], [6.83, 2.88, 14.62], [3.36, 0.0, 14.68], [2.59, 4.46, 14.62], [0.0, 4.98, 16.3], [4.32, 2.39, 16.54], [7.63, 1.82, 17.46], [6.22, 7.33, 17.56], [3.31, 5.55, 17.45], [6.03, 4.35, 17.91], [0.84, 7.15, 18.04], [1.69, 3.1, 17.77], [8.47, 9.79, 6.66], [4.23, 12.22, 6.66], [1.03, 12.89, 8.37], [2.18, 7.34, 8.36], [5.27, 9.12, 8.36], [2.51, 10.32, 8.03], [7.68, 7.33, 8.02], [6.75, 11.69, 8.03], [4.24, 12.23, 9.83], [0.0, 9.78, 9.83], [3.21, 9.12, 11.55], [2.05, 0.0, 11.55], [7.44, 12.9, 11.55], [1.67, 11.79, 11.43], [5.14, 14.68, 11.43], [5.91, 10.23, 11.43], [-0.0, 9.78, 13.07], [4.24, 12.23, 13.07], [1.05, 12.86, 14.57], [2.15, 7.33, 14.49], [5.26, 9.16, 14.63], [2.55, 10.22, 14.63], [7.55, 7.36, 14.64], [6.8, 11.77, 14.67], [4.12, 12.28, 16.47], [8.34, 9.68, 16.7], [3.06, 8.91, 17.38], [2.06, 0.1, 17.54], [7.55, 12.79, 17.44], [1.73, 11.64, 17.99], [5.44, 14.6, 17.74], [5.5, 10.25, 17.86], [3.41, 11.0, 29.18], [1.82, 11.46, 26.99], [3.41, 11.0, 24.64], [1.86, 11.47, 22.32], [3.49, 10.96, 19.91], [2.35, 13.75, 29.18], [0.76, 14.21, 26.99], [2.35, 13.75, 24.64], [0.74, 14.22, 22.34], [2.33, 13.65, 20.15], [3.41, 3.66, 29.18], [1.82, 4.12, 26.99], [3.41, 3.66, 24.64], [1.79, 4.1, 22.2], [3.41, 3.59, 19.87], [2.35, 6.41, 29.18], [0.76, 6.87, 26.99], [2.35, 6.41, 24.64], [0.78, 6.86, 22.33], [2.4, 6.47, 20.14], [1.29, 9.17, 29.18], [8.18, 9.62, 26.99], [1.29, 9.16, 24.64], [8.23, 9.62, 22.35], [1.29, 9.25, 19.94], [0.23, 11.92, 29.18], [7.12, 12.37, 26.99], [0.23, 11.91, 24.64], [7.08, 12.39, 22.34], [0.21, 11.94, 20.15], [7.65, 14.67, 29.18], [6.06, 0.45, 26.99], [7.65, 14.66, 24.64], [6.04, 0.47, 22.28], [7.57, 14.66, 19.99], [1.29, 1.83, 29.18], [8.18, 2.28, 26.99], [1.29, 1.82, 24.64], [8.15, 2.28, 22.32], [1.23, 1.77, 20.09], [0.23, 4.58, 29.18], [7.12, 5.04, 26.99], [0.23, 4.57, 24.64], [7.15, 5.01, 22.27], [0.22, 4.61, 19.69], [7.65, 7.33, 29.18], [6.06, 7.79, 26.99], [7.65, 7.33, 24.64], [6.05, 7.79, 22.36], [7.69, 7.35, 20.17], [6.59, 10.08, 29.18], [5.0, 10.54, 26.99], [6.59, 10.08, 24.64], [5.01, 10.54, 22.3], [6.74, 10.06, 20.08], [5.53, 12.83, 29.18], [3.94, 13.29, 26.99], [5.53, 12.83, 24.64], [3.97, 13.28, 22.29], [5.54, 12.78, 19.91], [6.59, 2.74, 29.18], [5.0, 3.2, 26.99], [6.59, 2.74, 24.64], [4.97, 3.22, 22.29], [6.5, 2.77, 20.1], [5.53, 5.5, 29.18], [3.94, 5.95, 26.99], [5.53, 5.49, 24.64], [3.92, 5.94, 22.39], [5.44, 5.61, 20.14], [4.47, 8.25, 29.18], [2.88, 8.71, 26.99], [4.47, 8.24, 24.64], [2.89, 8.71, 22.29], [4.55, 8.29, 20.05], [4.47, 0.91, 29.18], [2.88, 1.37, 26.99], [4.47, 0.91, 24.64], [2.88, 1.37, 22.32], [4.39, 0.86, 19.97]], "relaxed_positions_A": [[4.24, 2.45, 6.66], [8.47, 4.89, 6.66], [5.27, 5.56, 8.37], [6.42, 0.0, 8.36], [1.03, 1.78, 8.36], [6.75, 2.98, 8.03], [3.45, 14.67, 8.02], [2.51, 4.35, 8.03], [0.0, 4.89, 9.83], [4.24, 2.44, 9.83], [7.45, 1.78, 11.55], [6.29, 7.34, 11.55], [3.21, 5.56, 11.55], [5.91, 4.45, 11.43], [0.9, 7.34, 11.43], [1.67, 2.89, 11.43], [4.24, 2.45, 13.07], [8.47, 4.89, 13.07], [5.29, 5.5, 14.59], [6.42, -0.0, 14.63], [1.09, 1.85, 14.56], [6.83, 2.88, 14.63], [3.36, 0.0, 14.68], [2.59, 4.46, 14.62], [0.01, 5.04, 16.31], [4.29, 2.33, 16.57], [7.63, 1.87, 17.46], [6.21, 7.33, 17.58], [3.28, 5.56, 17.47], [5.99, 4.36, 17.91], [0.84, 7.16, 18.1], [1.7, 3.08, 17.79], [8.47, 9.79, 6.66], [4.23, 12.22, 6.66], [1.03, 12.89, 8.37], [2.18, 7.34, 8.36], [5.27, 9.12, 8.36], [2.51, 10.32, 8.03], [7.68, 7.33, 8.02], [6.75, 11.69, 8.03], [4.24, 12.23, 9.83], [0.0, 9.78, 9.83], [3.21, 9.12, 11.55], [2.05, 0.0, 11.55], [7.44, 12.9, 11.55], [1.67, 11.79, 11.43], [5.14, 14.68, 11.43], [5.91, 10.23, 11.43], [0.0, 9.78, 13.07], [4.24, 12.23, 13.07], [1.07, 12.83, 14.58], [2.17, 7.33, 14.47], [5.28, 9.18, 14.63], [2.55, 10.21, 14.64], [7.56, 7.36, 14.64], [6.8, 11.77, 14.68], [4.17, 12.32, 16.52], [8.31, 9.62, 16.74], [3.05, 8.94, 17.38], [1.97, 0.03, 17.55], [7.56, 12.78, 17.44], [1.72, 11.62, 17.99], [5.49, 14.62, 17.86], [5.46, 10.26, 17.96], [3.39, 11.02, 29.23], [1.8, 11.48, 27.04], [3.39, 11.02, 24.69], [1.85, 11.5, 22.39], [3.48, 10.98, 19.98], [2.33, 13.78, 29.23], [0.75, 14.23, 27.04], [2.33, 13.77, 24.69], [0.73, 14.25, 22.41], [2.33, 13.66, 20.19], [3.39, 3.69, 29.23], [1.8, 4.14, 27.04], [3.39, 3.68, 24.69], [1.77, 4.12, 22.29], [3.35, 3.61, 19.97], [2.33, 6.44, 29.23], [0.75, 6.9, 27.04], [2.33, 6.43, 24.69], [0.76, 6.88, 22.41], [2.4, 6.46, 20.21], [1.27, 9.19, 29.23], [8.16, 9.65, 27.04], [1.27, 9.19, 24.69], [8.22, 9.65, 22.42], [1.29, 9.26, 19.97], [0.21, 11.94, 29.23], [7.1, 12.4, 27.04], [0.22, 11.94, 24.69], [7.08, 12.41, 22.39], [0.2, 11.96, 20.19], [7.63, 14.69, 29.23], [6.04, 0.47, 27.04], [7.63, 14.69, 24.69], [6.02, 0.47, 22.36], [7.56, 14.66, 20.04], [1.27, 1.85, 29.23], [8.16, 2.31, 27.04], [1.27, 1.85, 24.69], [8.13, 2.28, 22.38], [1.22, 1.76, 20.11], [0.21, 4.6, 29.23], [7.1, 5.06, 27.04], [0.22, 4.6, 24.69], [7.13, 5.04, 22.33], [0.22, 4.58, 19.78], [7.63, 7.36, 29.23], [6.04, 7.81, 27.04], [7.63, 7.35, 24.69], [6.04, 7.82, 22.42], [7.67, 7.35, 20.24], [6.57, 10.11, 29.23], [4.98, 10.56, 27.04], [6.57, 10.1, 24.69], [5.01, 10.56, 22.39], [6.77, 10.05, 20.16], [5.51, 12.86, 29.23], [3.92, 13.32, 27.04], [5.51, 12.85, 24.69], [3.96, 13.3, 22.36], [5.55, 12.77, 19.96], [6.57, 2.77, 29.23], [4.98, 3.23, 27.04], [6.57, 2.76, 24.69], [4.96, 3.22, 22.36], [6.45, 2.76, 20.14], [5.51, 5.52, 29.23], [3.92, 5.98, 27.04], [5.51, 5.52, 24.69], [3.92, 5.96, 22.45], [5.42, 5.61, 20.18], [4.45, 8.27, 29.23], [2.86, 8.73, 27.04], [4.45, 8.27, 24.69], [2.88, 8.75, 22.34], [4.52, 8.31, 20.09], [4.45, 0.93, 29.23], [2.86, 1.39, 27.04], [4.45, 0.93, 24.69], [2.85, 1.39, 22.38], [4.35, 0.87, 20.05]], "largest_force_eV_per_A": 0.023}, "run_times": ["structure search with the learned potential PET-MAD and D3 (144 atoms): 288 s on 16 vCPUs (AMD EPYC).", "r²SCAN+rVV10 relaxation of a slab in our DFT code, 7 runs (64 to 144 atoms): 76 to 745 s each on 16 vCPUs (AMD EPYC, Intel Xeon).", "r²SCAN+rVV10 single point of a slab in our DFT code, 7 runs (64 to 144 atoms): 38 to 338 s each on 16 vCPUs (AMD EPYC, Intel Xeon)."]}